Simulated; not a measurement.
{"formula": "C8H7CuF3N4O4S", "space_group": "Cc", "property": "electric field gradients and quadrupole couplings", "method": {"name": "r²SCAN+rVV10", "program": "dft", "known_error": "In our tests on 74 crystals, none a known magnet or with a U, 83 quadrupole couplings lay typically 10% from the measured ones, but small ones can be far off, and in four salts with nearly degenerate d orbitals Fe's Mössbauer splittings were mostly 1.6 to 3 times too large."}, "notes": ["The gradients are for atoms at rest. Vzz is the tensor's principal value of largest size. A coupling is the size of eQVzz/h, for the isotope's tabulated quadrupole moment Q (Stone, IAEA, INDC(NDS)-0833, 2021). A site's number counts its element's sites in the structure's order.", "The gradients are those of the magnetic state, whose order, uneven filling of the orbitals or slight distortion can give a site a gradient or an asymmetry that the structure's symmetry forbids. Where it makes a site's atoms differ, the largest is given. An NQR line leaves out the hyperfine field of that order, which would split it.", "Our tests had no ²H, and no ¹⁴N in a molecule. Where water or a CH₃, NH₃ or NH₄ group turns, a measured coupling is an average, and can be far smaller.", "The remaining notes are on the crystal's structure and ground state.", "r²SCAN binds monovalent Cu in oxides too weakly against divalent Cu and the metal, by about 0.1 eV for each Cu atom in our test against measurement. So it makes Cu₂O unstable against CuO and Cu, though the real one is stable.", "Without a U, the gap in r²SCAN+rVV10 of a compound with moments on an open d shell can be several times too narrow.", "r²SCAN+rVV10 can choose the wrong magnetic order, or give one to a crystal that really has none."], "caution": "Some of these results are doubtful; see the notes after them.", "structure": {"cell": {"a": 13.041, "b": 13.958, "c": 6.688, "beta": 109.03}, "sites": [["Cu", "4a", -0.0056, 0.0034, -0.0086], ["C", "4a", 0.088, 0.2036, 0.1583], ["C", "4a", 0.1021, 0.4183, 0.369], ["C", "4a", 0.1105, 0.1874, 0.4923], ["C", "4a", 0.1441, 0.4896, 0.8923], ["C", "4a", 0.1733, 0.3429, 0.3824], ["C", "4a", 0.254, 0.4776, 0.9278], ["C", "4a", 0.2828, 0.3601, 0.4178], ["C", "4a", 0.3222, 0.0897, 0.0909], ["O", "4a", -0.0016, 0.065, 0.7408], ["O", "4a", 0.2491, 0.2581, 0.9553], ["O", "4a", 0.3718, 0.1828, 0.7934], ["O", "4a", 0.4416, 0.2412, 0.1597], ["N", "4a", 0.0469, 0.1211, 0.1839], ["N", "4a", 0.0596, 0.1113, 0.3938], ["N", "4a", 0.1303, 0.2474, 0.3491], ["N", "4a", 0.3221, 0.4494, 0.44], ["H", "4a", 0.0168, 0.4037, 0.3392], ["H", "4a", 0.0907, 0.2328, 0.0112], ["H", "4a", 0.0925, 0.4276, 0.8808], ["H", "4a", 0.1343, 0.2021, 0.6593], ["H", "4a", 0.2886, 0.4064, 0.9465], ["H", "4a", 0.3391, 0.3016, 0.4277], ["H", "4a", 0.4677, 0.3711, 0.2144], ["S", "4a", 0.3494, 0.2054, 0.9863], ["F", "4a", 0.2323, 0.0498, 0.9611], ["F", "4a", 0.3094, 0.103, 0.2796], ["F", "4a", 0.4051, 0.0292, 0.1158]], "relaxed_in": "r²SCAN+rVV10", "starting_structure": "a measured one from the Crystallography Open Database"}, "values": {"sites": {"Cu": {"Vzz_1e21_V_per_m2": 12.9, "asymmetry": 0.75, "Vzz_axis": "towards a neighbouring O", "isotope": "63Cu", "quadrupole_coupling_size_MHz": 68.6, "highest_NQR_line_MHz": 37.4}, "C1": {"Vzz_1e21_V_per_m2": -2.69, "asymmetry": 0.11}, "C2": {"Vzz_1e21_V_per_m2": 4.03, "asymmetry": 0.22}, "C3": {"Vzz_1e21_V_per_m2": -2.89, "asymmetry": 0.16}, "C4": {"Vzz_1e21_V_per_m2": 3.04, "asymmetry": 0.09}, "C5": {"Vzz_1e21_V_per_m2": -2.99, "asymmetry": 0.74}, "C6": {"Vzz_1e21_V_per_m2": 3.42, "asymmetry": 0.77}, "C7": {"Vzz_1e21_V_per_m2": 3.06, "asymmetry": 0.65}, "C8": {"Vzz_1e21_V_per_m2": -3.86, "asymmetry": 0.03}, "O1": {"Vzz_1e21_V_per_m2": -12.9, "asymmetry": 0.47, "isotope": "17O", "quadrupole_coupling_size_MHz": 7.98, "highest_NQR_line_MHz": 2.3}, "O2": {"Vzz_1e21_V_per_m2": 11.8, "asymmetry": 0.29, "isotope": "17O", "quadrupole_coupling_size_MHz": 7.3, "highest_NQR_line_MHz": 2.15}, "O3": {"Vzz_1e21_V_per_m2": 11.5, "asymmetry": 0.32, "isotope": "17O", "quadrupole_coupling_size_MHz": 7.14, "highest_NQR_line_MHz": 2.1}, "O4": {"Vzz_1e21_V_per_m2": 12.0, "asymmetry": 0.31, "isotope": "17O", "quadrupole_coupling_size_MHz": 7.4, "highest_NQR_line_MHz": 2.18}, "N1": {"Vzz_1e21_V_per_m2": -6.86, "asymmetry": 0.93, "isotope": "14N", "quadrupole_coupling_size_MHz": 3.39, "highest_NQR_line_MHz": 3.33}, "N2": {"Vzz_1e21_V_per_m2": 6.43, "asymmetry": 0.85, "isotope": "14N", "quadrupole_coupling_size_MHz": 3.18, "highest_NQR_line_MHz": 3.06}, "N3": {"Vzz_1e21_V_per_m2": -5.46, "asymmetry": 0.11, "isotope": "14N", "quadrupole_coupling_size_MHz": 2.7, "highest_NQR_line_MHz": 2.1}, "N4": {"Vzz_1e21_V_per_m2": -8.06, "asymmetry": 0.25, "isotope": "14N", "quadrupole_coupling_size_MHz": 3.99, "highest_NQR_line_MHz": 3.24}, "H1": {"Vzz_1e21_V_per_m2": 2.66, "asymmetry": 0.04, "isotope": "2H", "quadrupole_coupling_size_MHz": 0.184, "highest_NQR_line_MHz": 0.14}, "H2": {"Vzz_1e21_V_per_m2": 2.85, "asymmetry": 0.11, "isotope": "2H", "quadrupole_coupling_size_MHz": 0.197, "highest_NQR_line_MHz": 0.153}, "H3": {"Vzz_1e21_V_per_m2": 2.87, "asymmetry": 0.05, "isotope": "2H", "quadrupole_coupling_size_MHz": 0.198, "highest_NQR_line_MHz": 0.151}, "H4": {"Vzz_1e21_V_per_m2": 2.76, "asymmetry": 0.08, "isotope": "2H", "quadrupole_coupling_size_MHz": 0.191, "highest_NQR_line_MHz": 0.147}, "H5": {"Vzz_1e21_V_per_m2": 2.77, "asymmetry": 0.06, "isotope": "2H", "quadrupole_coupling_size_MHz": 0.191, "highest_NQR_line_MHz": 0.147}, "H6": {"Vzz_1e21_V_per_m2": 2.75, "asymmetry": 0.09, "isotope": "2H", "quadrupole_coupling_size_MHz": 0.19, "highest_NQR_line_MHz": 0.147}, "H7": {"Vzz_1e21_V_per_m2": 3.88, "asymmetry": 0.1, "isotope": "2H", "quadrupole_coupling_size_MHz": 0.268, "highest_NQR_line_MHz": 0.208}, "S": {"Vzz_1e21_V_per_m2": 1.98, "asymmetry": 0.55, "isotope": "33S", "quadrupole_coupling_size_MHz": 3.32, "highest_NQR_line_MHz": 1.74}, "F1": {"Vzz_1e21_V_per_m2": 27.3, "asymmetry": 0.02}, "F2": {"Vzz_1e21_V_per_m2": 27.3, "asymmetry": 0.02}, "F3": {"Vzz_1e21_V_per_m2": 27.2, "asymmetry": 0.01}}}, "ground_state": {"method": "r²SCAN+rVV10", "program": "dft", "energy_above_hull_meV_per_atom": 299, "magnetic_order": "antiferromagnetic"}, "notes_on_the_results": {"notes": ["By Löwdin's projections, Cu's d orbitals hold 9.29 electrons, and dxy + dx²−y² − (dxz + dyz)/2 − dz² is +0.52, with z along the axis of Vzz. These counts move charge from anions to cations, so they compare only between sites with like neighbours, and to about 0.03 electron. A positive imbalance makes Vzz more positive, but uneven p orbitals, which aren't counted, often outweigh it.", "Where the asymmetry is near 1, Vzz's sign and axis say little."]}, "run_times": {"this_property": ["r²SCAN+rVV10 single point with electric field gradients (56 atoms, 75 k-points, spin-polarised): 4.2 min on 16 vCPUs (AMD EPYC).", "r²SCAN+rVV10 single point (56 atoms, 75 k-points, spin-polarised): 4.5 min on 16 vCPUs (AMD EPYC).", "Together these used 2.3 vCPU-hours."]}}